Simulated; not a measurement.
{"formula": "MgAg7In2Sn2", "space_group": "I4/mmm", "property": "optical response and colour of a metal", "method": {"name": "r²SCAN", "program": "dft", "known_error": "In our tests on 21 metals, its reflectance near 633 nm missed the measured one by 4 percentage points in the median, but by 19 to 28 in copper, TiN and AuAl₂, and in an earlier test by 38 in VN."}, "notes": ["The spectrum is that of independent particles, without local fields or spin–orbit coupling. The free electrons' damping isn't calculated, but taken as 0.1 eV. The transitions between bands are smeared by 0.1 eV, and their lifetimes, which would smooth peaks and dips, are left out.", "A reflectance is a flat surface's at normal incidence, and the colour is that of its mirror reflection in daylight. They and ε are means over polarisations. The film is free-standing and has that mean ε, and the sunlight is AM1.5G. The sphere is far smaller than the wavelength, and a value for a range is a mean over photon energy.", "r²SCAN puts the filled d bands of Ag too high, so any transitions from them begin too low, in a true metal by some tenths of an eV.", "The lowest plasmon is taken as the first energy at which ε₁ rises through zero with an ε₂ under 2, or under 5 if that zero is sharp. The strongest peak of energy loss can lie far higher. Over 8 eV ε₁ often grazes zero, so the plasmon can be many eV wide, and another zero could have counted. Its energy hasn't been tested against measurement.", "The remaining notes are on the crystal's structure and ground state.", "r²SCAN puts grey tin, the reference for Sn, about 0.1 eV per atom too far below white tin, the metal (against the real difference in Mehl et al., arXiv:2010.07168). So a metal's formation energy can be about 0.1 eV too high for each Sn atom, as our fit to measured intermetallics also finds, with a wide scatter. That changes its energy above the hull only where elemental Sn is a competing phase."], "structure": {"cell": {"a": 3.979, "c": 31.406}, "sites": [["Mg", "2a", 0, 0, 0], ["Ag", "2b", 0, 0, 0.5], ["Ag", "4e", 0, 0, 0.2707], ["Ag", "8g", 0, 0.5, 0.0689], ["In", "4e", 0, 0, 0.3623], ["Sn", "4e", 0, 0, 0.1821]], "relaxed_in": "r²SCAN", "starting_structure": "a calculated one from the Alexandria database"}, "values": {"unscreened_plasma_energy_of_free_electrons_eV": 5.86, "least_unscreened_plasma_energy_over_polarisations_eV": 4.41, "polarisation_of_plasmon_and_onset": "across c", "lowest_plasmon_eV": 9.49, "interband_onset_eV": null, "reflectance_percent": {"450 nm": 78, "550 nm": 77, "633 nm": 81, "650 nm": 81}, "permittivity_at_633_nm": {"ε1": -23, "ε2": 15}, "interband_ε2": {"0.5 eV": 133, "0.75 eV": 112, "1 eV": 71, "1.25 eV": 40, "1.5 eV": 25, "2 eV": 14, "3 eV": 7.2, "5 eV": 3.3}, "plasmonic_quality_−ε1/ε2_at_633_nm": 1.5, "colour_CIELAB": {"L*": 91, "a*": 2, "b*": 0, "C*": 2}, "sunlight_absorbed_by_an_opaque_piece_percent": 18, "daylight_through_a_10_nm_film_percent": 23, "width_of_hyperbolic_range_eV": 0.0, "absorption_of_a_small_sphere_in_water_um2_per_um3": {"400 to 700 nm": 10, "700 to 1350 nm": 1.8}, "mean_interband_ε2_from_800_to_2500_nm": 72}, "ground_state": {"method": "r²SCAN", "program": "dft", "energy_above_hull_meV_per_atom": 123, "magnetic_order": "none"}, "notes_on_the_results": {"notes": ["The free electrons' plasma energy is 5.86 eV (6.5 across c and 4.4 along c). The plasmon is given for light polarised across c, where the crystal conducts best. With the transitions between bands, the lowest plasmon lies at 9.49 eV, where that polarisation's ε₁ rises through zero and ε₂, with the free electrons' part, is 1.2.", "For light polarised across c, the ε₂ of the transitions between bands is already over 1 at 0.3 eV, the lowest energy that is looked at, so no onset is given. A clear window, in which it stays under 1 just above the plasmon, is looked for only where the plasmon lies under 5 eV.", "At 633 nm, depending on the polarisation, it reflects 84% across c and 74% along c, a contrast of 10 points.", "The absorption of a small sphere of it in water has no strong, clear peak between 0.5 and 5 eV, but rises to 152 μm² per μm³ by 5 eV. The sphere's plasmon needs ε₁ near −3.5 and a small ε₂.", "The remaining notes are on the crystal's structure and ground state.", "The crystal's relaxation began in space group C2/m with 12 atoms in the primitive cell, and ended within 0.03 Å of the higher symmetry of space group I4/mmm."]}, "run_times": {"this_property": ["r²SCAN single point with independent-particle optics (12 atoms, 256 k-points, 128-point k-mesh for the optics, 173 bands, k·p interpolation between the k-points): 96 s on 16 vCPUs (Intel Xeon)."]}}